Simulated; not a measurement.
{"formula": "BaCa2LaRh", "space_group": "P4/mmm", "property": "Bader charges", "method": {"name": "r²SCAN, with Bader's analysis of the density", "program": "our DFT code", "known_error": "In our tests on over 100 crystals, our DFT code's and VASP's mean charges of an element differed by 0.01 e in the median, and by about 0.3 e at most, in perchlorates, where our DFT code's match a calculation with all the electrons."}, "notes": ["A Bader charge is not an oxidation state: in a salt it's usually smaller, and in an alloy it also counts how the atoms share the space.", "Our own script averages the atoms' charges, and gives any maximum of the density on a bond between two like atoms of a non-metal or metalloid to those atoms.", "Electrons between the atoms, as in an electride, count as an atom's unless the density has a maximum there."], "caution": "The crystal's structure or ground state is in some doubt; see the notes after the results.", "values": {"mean_charges_e": {"Ba": 0.58, "Ca": 1.1, "La": 0.51, "Rh": -3.01}, "mean_basin_volumes_Å3": {"Ba": 44.0, "Ca": 21.2, "La": 40.9, "Rh": 57.0}, "electrons_outside_the_atoms_per_formula_unit": 0.29}, "structure": {"cell": {"a": 5.904, "c": 5.445}, "sites": [["Ba", "1a", 0, 0, 0], ["Ca", "2e", 0, 0.5, 0.5], ["La", "1c", 0.5, 0.5, 0], ["Rh", "1d", 0.5, 0.5, 0.5]], "relaxed_in": "r²SCAN", "starting_structure": "a calculated one from the Alexandria database"}, "ground_state": {"method": "r²SCAN", "program": "our DFT code", "energy_above_hull_meV_per_atom": 31, "magnetic_order": "ferromagnetic", "kind_of_order_is_decided_in_this_method": false}, "notes_on_the_results": {"notes": ["The density has maxima away from the nuclei, whose 0.29 electrons per formula unit belong to no atom.", "The basins leave out 3% of the cell, where the density is under 0.001 electrons per bohr³ or belongs to no atom.", "The remaining notes are on the crystal's structure and ground state.", "The magnetic order is undecided, since the lowest states are too close to rank with confidence. DFT often gives a metal weak moments that the real one lacks, so this one's may not be real."]}, "run_times": {"this_property": ["Our DFT code, r²SCAN single point with Bader charges, 2 runs (5 atoms, 432 k-points, spin-polarised): 53 to 59 s each on 4 vCPUs (AMD EPYC)."]}}